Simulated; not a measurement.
{"formula": "Mg2Mn3O8", "space_group": "R3m", "property": "orbital make-up of the electronic states", "method": {"name": "r²SCAN+U (U = 1.7 eV on Mn), with Löwdin's projections of the states", "program": "our DFT code", "known_error": "In our tests on eleven compounds of Cr to Ni, VASP's U, which acts on other orbitals than our DFT code's, gave the d states 1 to 9 points more of the valence edge, in one made the lowest empty state another band's, and moved the d states' centre up by up to 0.4 eV and the anion's p down by up to 0.6 in the five where those were compared, while another choice of orbitals often changes a share by 10 to 60% of itself."}, "notes": ["Our DFT code projects the states on free atoms' orbitals, made orthogonal by Löwdin's method, and our own script averages over energy, so counts and shares are approximate.", "A shell's centre is the mean energy of the middle 80% of its filled states, over all its element's atoms, and its marks are the means around their 10% and 90% points. Its count includes its share of the bonds, so a formally empty shell has one too.", "What a shell has below the lowest energy that is counted, as in the 2s bands of N, O and F, is left out, so its count can be short.", "Energies are from the valence-band top, and states are counted down to −12 eV. A shell may have gaps between its marks, so its centre is a mean and needn't be a level. Weight in a distant band can pull a mark far out, and the centre too.", "The U lowers the filled states of the shell that it acts on and raises the empty ones, so these figures depend on its size.", "The shares of the highest filled and the lowest empty state are means over any states that are degenerate with them. Those within 0.3 eV can differ, since a flatter band nearby can outweigh that state.", "The rest of the states lies in shells that aren't named, such as most elements' outer s, or in no orbital, as between the atoms. Most metals' empty p shells aren't projected on, so their neighbours' counts and shares take in part of that weight.", "The remaining notes are on the crystal's structure and ground state.", "In our tests on oxides, the gap in r²SCAN with a U missed measured ones by 0.5 eV on average, and was about as often too wide as too narrow.", "r²SCAN+U can choose the wrong magnetic order, or give one to a crystal that really has none."], "caution": "The crystal's structure or ground state is in some doubt; see the notes after the results.", "structure": {"cell": {"a": 5.761, "c": 14.565}, "sites": [["Mg", "3a", 0, 0, 0], ["Mg", "3a", 0, 0, 0.38], ["Mn", "9b", 0.1633, 0.8367, 0.8345], ["O", "3a", 0, 0, 0.2384], ["O", "3a", 0, 0, 0.7658], ["O", "9b", 0.1514, 0.8486, 0.0934], ["O", "9b", 0.1832, 0.8168, 0.5696]], "relaxed_in": "r²SCAN+U (U = 1.7 eV on Mn)", "starting_structure": "a calculated one from the Alexandria database"}, "values": {"filled_shells": {"Mn 3d": {"electrons_per_atom": 4.8, "centre_eV": -3.89, "lower_mark_eV": -5.9, "upper_mark_eV": -1.4}, "O 2p": {"electrons_per_atom": 5.0, "centre_eV": -2.76, "lower_mark_eV": -5.1, "upper_mark_eV": -0.7}}, "shares_within_0.3_eV_of_the_valence_band_top_percent": {"O 2p": 87, "Mn 3d": 12, "the rest": 2}, "shares_within_0.3_eV_of_the_conduction_band_bottom_percent": {"Mn 3d": 54, "O 2p": 37, "the rest": 8}, "shares_of_the_highest_filled_state_percent": {"O 2p": 89, "Mn 3d": 10, "the rest": 1}, "shares_of_the_lowest_empty_state_percent": {"Mn 3d": 56, "O 2p": 33, "the rest": 11}, "other_spins_edge_below_the_valence_band_top_eV": 0.32, "other_spins_edge_above_the_conduction_band_bottom_eV": 0.6, "top_and_bottom_have_opposite_spins": false}, "ground_state": {"method": "r²SCAN+U", "program": "our DFT code", "energy_above_hull_meV_per_atom": 62, "magnetic_order": "ferromagnetic", "kind_of_order_is_decided_in_this_method": false}, "notes_on_the_results": {"notes": ["The remaining notes are on the crystal's structure and ground state.", "The crystal lies 62 meV per atom above another structure of this formula, one built by analogy with a form of Ca₂Pt₃O₈, in space group R-3m.", "The magnetic order is undecided, since the lowest states are too close to rank with confidence.", "The gap depends on the order: in r²SCAN+U and on the same k-points, another state, with opposed spins and no net moment, has a gap that is 0.24 eV wider."]}, "run_times": {"this_property": ["Our DFT code, r²SCAN+U single point with density of states (13 atoms, 6×6×6 k-mesh, 12×12×12 k-mesh for the density of states, spin-polarised): 87 s on 16 vCPUs (Intel Xeon)."]}}